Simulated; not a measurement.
{"formula": "Hg2SO4", "space_group": "P2/c", "property": "quasiparticle band gap", "method": {"name": "G₀W₀ from r²SCAN, without phonons or spin–orbit coupling, but for the values that name the coupling", "program": "dft", "known_error": "In our tests on 25 oxides such as SnO₂, CaO and LaAlO₃, G₀W₀ from r²SCAN missed 12 measured band gaps by 0.4 eV on average, either way, and lay 0.3 above 13 edges of absorption."}, "notes": ["For the gap with spin–orbit coupling, each band edge is moved as the coupling moves it in r²SCAN.", "Excitons absorb light below this gap: by some tens of meV in a covalent semiconductor, by up to several tenths of an eV in an oxide, and by 1 to 4 eV where molecular ions or separate groups, such as NO₂⁻ or VO₄³⁻, hold them.", "The DFT code gives the quasiparticle levels, and our own scripts extrapolate them in plane waves and k-points and interpolate them onto a denser mesh of k-points.", "Coordinates of k are in the reciprocal axes of the conventional cell."], "structure": {"cell": {"a": 6.309, "b": 4.366, "c": 8.332, "beta": 92.38}, "sites": [["Hg", "4g", 0.3089, 0.061, 0.0267], ["S", "2e", 0, 0.4402, 0.25], ["O", "4g", 0.0025, 0.2343, 0.1043], ["O", "4g", 0.1961, 0.3811, 0.7595]], "relaxed_in": "r²SCAN+rVV10", "starting_structure": "a measured one from the Crystallography Open Database"}, "values": {"band_gap_eV": 3.96, "gap_type": "indirect", "valence_top_at": "zone-boundary point k = (0.5, 0.5, 0)", "conduction_bottom_at": "zone-boundary point k = (0.5, 0, 0)", "least_direct_gap_eV": 4.96, "least_direct_gap_at": "near k = (0.5, 0.11, 0)", "numerical_error_eV": 0.07, "quasiparticle_weight_at_valence_top": 0.8, "quasiparticle_weight_at_conduction_bottom": 0.83, "gap_between_the_same_states_in_r²SCAN_eV": 2.4, "gap_between_the_same_states_with_bare_exchange_eV": 9.2, "band_gap_with_spin_orbit_eV": 3.98, "least_direct_gap_with_spin_orbit_eV": 4.95}, "ground_state": {"method": "r²SCAN+rVV10", "program": "dft", "energy_above_hull_meV_per_atom": 0, "band_gap_eV": 2.37, "band_gap_with_spin_orbit_eV": 2.4, "magnetic_order": "none"}, "notes_on_the_results": {"notes": ["G₀W₀ starts from r²SCAN without rVV10, whose gap on this structure is 2.40 eV.", "On 32 k-points, with the screening and the empty bands cut off at 100 eV, G₀W₀'s gap is an unconverged 3.89 eV. Extrapolating the mesh, from 16 and 32 points, changes that by −0.01 eV. Extrapolating the basis, by runs with harder PAW files and cutoffs of up to 260 eV on a coarser mesh, and by a remainder that is fitted to higher cutoffs in small cells, changes it by +0.08 eV. The numerical error is about ±0.07 eV, mostly from the basis."]}, "run_times": {"this_property": ["G₀W₀@r²SCAN quasiparticle energies with their ground state, 4 runs (14 atoms): from 9 s (2 k-points, 591 bands, 100 eV screening cutoff) to 27 s (2 k-points, 1,174 bands, 165 eV screening cutoff) on 4 vCPUs (AMD EPYC), summing to 81 s.", "G₀W₀@r²SCAN quasiparticle energies with their ground state, 2 runs (14 atoms): 26 s (32 k-points, 591 bands, 100 eV screening cutoff) and 33 s (2 k-points, 2,253 bands, 260 eV screening cutoff) on 16 vCPUs.", "r²SCAN+rVV10 single point with band energies, 2 runs (14 atoms, 48 k-points): 11 s (bands at 11 k-points) and 11 s (bands at 1 k-point) on 4 vCPUs (AMD EPYC).", "r²SCAN single point, 2 runs (14 atoms): 8 s (48 k-points) and 19 s (180 k-points) on 4 vCPUs (AMD EPYC).", "r²SCAN single point with band energies (14 atoms, 48 k-points, bands at 96 k-points): 8 s on 16 vCPUs (AMD EPYC).", "r²SCAN single point with band energies, 2 runs (14 atoms, 48 k-points): 11 s (bands at 26 k-points) and 12 s (bands at 24 k-points) on 4 vCPUs (AMD EPYC).", "r²SCAN+SOC single point with band energies (14 atoms, 48 k-points, with a search for the band edges over many further k-points): 12 s on 16 vCPUs (AMD EPYC).", "r²SCAN single point with band energies (14 atoms, 48 k-points, bands at 1 k-point): 9 s on 4 vCPUs (AMD EPYC).", "Together these used 32 vCPU-minutes."]}}